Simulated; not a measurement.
{"formula": "Sc2Ti2Sn2N", "space_group": "I4/mmm", "property": "a calculation that gave no result", "of": {"calculation": "the spins' linear response", "settings": {"transition": "Néel", "functional": "r2SCAN"}}, "method": {"name": "the spins' linear response, for the crystal as relaxed in r²SCAN", "program": "dft"}, "caution": "The crystal's structure or ground state is in some doubt; see the notes after the results.", "structure": {"cell": {"a": 4.178, "c": 14.817}, "sites": [["Sc", "4e", 0, 0, 0.154], ["Ti", "4c", 0, 0.5, 0], ["Sn", "4e", 0, 0, 0.3584], ["N", "2a", 0, 0, 0]], "relaxed_in": "r²SCAN", "starting_structure": "a calculated one from the Alexandria database"}, "ground_state": {"method": "r²SCAN", "program": "dft", "energy_above_hull_meV_per_atom": 0, "magnetic_order": "antiferromagnetic"}, "notes_on_the_results": {"notes": ["The calculation in r²SCAN gave no ordering temperature. The response couldn't be completed, as happens where a moment dies on the finer mesh or the state is unstable, so there are no values.", "The remaining notes are on the crystal's structure and ground state.", "Only some starts reach its moments, and DFT often gives such a metal moments that the real one lacks, so this one's may not be real."]}, "run_times": {"this_calculation": ["r²SCAN single point (14 atoms, 80 k-points, spin-polarised, light settings): 9 s on 16 vCPUs (AMD EPYC).", "r²SCAN single point with exchange couplings, stopped by an error (14 atoms, 432 k-points, spin-polarised): 31 min on 16 vCPUs (AMD EPYC).", "Together these used 8.4 vCPU-hours."]}}